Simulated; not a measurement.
{"formula": "Sn(SO4)2", "space_group": "P2_1/c", "property": "orbital make-up of the electronic states", "method": {"name": "r²SCAN, with Löwdin's projections of the states", "program": "our DFT code", "known_error": "In our tests on 61 crystals, our DFT code and VASP agreed within 0.05 eV on a centre and 1 point on a share nine times in ten, but another choice of orbitals often changes a share by 10 to 60% of itself, and typically moves a centre by 0.1 eV, or by 0.3 for an early metal's d and 0.7 for a metal's p."}, "notes": ["Our DFT code projects the states on free atoms' orbitals, made orthogonal by Löwdin's method, and our own script averages over energy, so counts and shares are approximate.", "A shell's centre is the mean energy of the middle 80% of its filled states, over all its element's atoms, and its marks are the means around their 10% and 90% points. Its count includes its share of the bonds, so a formally empty shell has one too.", "What a shell has below the lowest energy that is counted, as in the 2s bands of N, O and F, is left out, so its count can be short.", "Energies are from the valence-band top, and states are counted down to −12 eV, or −17 for Sn 5s. A shell may have gaps between its marks, so its centre is a mean and needn't be a level. Weight in a distant band can pull a mark far out, and the centre too.", "The shares of the highest filled and the lowest empty state are means over any states that are degenerate with them. Those within 0.3 eV can differ, since a flatter band nearby can outweigh that state.", "The rest of the states lies in shells that aren't named, such as most elements' outer s, or in no orbital, as between the atoms.", "These states are calculated without spin–orbit coupling, which would split Sn 5p.", "The remaining notes are on the crystal's structure and ground state.", "The gap in r²SCAN is typically 20 to 30% too narrow, by our tests."], "structure": {"cell": {"a": 5.067, "b": 10.72, "c": 10.722, "beta": 92.04}, "sites": [["Sn", "2a", 0, 0, 0], ["Sn", "2d", 0.5, 0, 0.5], ["S", "4e", 0.0117, 0.1883, 0.4685], ["S", "4e", 0.4847, 0.0398, 0.8031], ["O", "4e", 0.0023, 0.6772, 0.163], ["O", "4e", 0.0626, 0.6867, 0.4813], ["O", "4e", 0.1665, 0.6007, 0.9633], ["O", "4e", 0.204, 0.0237, 0.8422], ["O", "4e", 0.2839, 0.161, 0.5245], ["O", "4e", 0.3442, 0.0305, 0.103], ["O", "4e", 0.4442, 0.6668, 0.7107], ["O", "4e", 0.4972, 0.5365, 0.1864]], "relaxed_in": "r²SCAN", "starting_structure": "a calculated one from the Open Quantum Materials Database"}, "values": {"filled_shells": {"Sn 5s": {"electrons_per_atom": 0.6, "centre_eV": -8.96, "lower_mark_eV": -11.2, "upper_mark_eV": -3.1}, "Sn 5p": {"electrons_per_atom": 1.0, "centre_eV": -6.72, "lower_mark_eV": -9.9, "upper_mark_eV": -2.8}, "S 3p": {"electrons_per_atom": 1.3, "centre_eV": -6.09, "lower_mark_eV": -8.4, "upper_mark_eV": -2.9}, "O 2p": {"electrons_per_atom": 4.9, "centre_eV": -2.85, "lower_mark_eV": -7.5, "upper_mark_eV": -0.3}}, "shares_within_0.3_eV_of_the_valence_band_top_percent": {"O 2p": 98, "S 3p": 1, "the rest": 2}, "shares_within_0.3_eV_of_the_conduction_band_bottom_percent": {"Sn 5s": 48, "O 2p": 20, "S 3p": 5, "Sn 5p": 1, "the rest": 26}, "shares_of_the_highest_filled_state_percent": {"O 2p": 98, "S 3p": 1, "the rest": 1}, "shares_of_the_lowest_empty_state_percent": {"Sn 5s": 49, "O 2p": 19, "S 3p": 5, "the rest": 28}}, "ground_state": {"method": "r²SCAN", "program": "our DFT code", "energy_above_hull_meV_per_atom": 0, "magnetic_order": "none"}, "run_times": {"this_property": ["Our DFT code, r²SCAN single point with density of states (44 atoms, 45 k-points, 396-point k-mesh for the density of states): 1.9 min on 16 vCPUs (AMD EPYC)."]}}